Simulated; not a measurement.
{"formula": "ZnGe(SO4)3", "space_group": "R3c", "property": "dielectric response", "method": {"name": "r²SCAN perturbation theory, at 0 K", "program": "dft", "known_error": "In our tests against measurements, in r²SCAN, electronic permittivities of main-group and closed-shell compounds were typically 4% too high (65 crystals), and static ones under 20 were 4% off (85, mostly measured at room temperature)."}, "notes": ["The indices and the reflectance, at normal incidence, hold well below the gap and above the vibrations, and the polarisability is by Clausius and Mossotti's relation. A single permittivity is a mean over directions, and the single index and the reflectance follow from the mean electronic permittivity. The principal indices are listed lowest first, and the birefringence is their spread.", "Tensors have x along a and y in the plane of a and b, and a Born tensor is that of the atom at its site's listed position, with a row for each direction of the field. An element's sites are numbered in the structure's order.", "The listed frequencies are harmonic, at Γ and transverse, with each degenerate set given once. Stability away from Γ wasn't calculated.", "The static permittivity is for a cell that keeps its shape, so it leaves out any part from a piezoelectric strain.", "The remaining notes are on the crystal's structure and ground state.", "The gap in r²SCAN is typically 20 to 30% too narrow, by our tests."], "caution": "The crystal's structure or ground state is in some doubt; see the notes after the results.", "structure": {"cell": {"a": 7.963, "c": 23.209}, "sites": [["Zn", "6a", 0, 0, 0.0047], ["Ge", "6a", 0, 0, 0.1988], ["S", "18b", 0.0545, 0.3668, 0.2712], ["O", "18b", 0.0791, 0.2276, 0.5623], ["O", "18b", 0.0938, 0.2137, 0.2485], ["O", "18b", 0.0953, 0.478, 0.6231], ["O", "18b", 0.1925, 0.4379, 0.3225]], "relaxed_in": "r²SCAN", "starting_structure": "a calculated one from the Materials Project"}, "values": {"static_permittivity": 6.94, "electronic_permittivity": 2.67, "ionic_permittivity": 4.27, "refractive_index": 1.63, "principal_refractive_indices": [1.63, 1.63, 1.643], "birefringence": 0.013, "reflectance_below_the_gap": 0.058, "electronic_polarisability_Å3_per_formula_unit": 18.1, "static_permittivity_tensor": [[6.7, 0, 0], [0, 6.7, 0], [0, 0, 7.42]], "electronic_permittivity_tensor": [[2.66, 0, 0], [0, 2.66, 0], [0, 0, 2.7]], "born_charges_e": [{"site": "Zn", "mean": 2.61, "tensor": [[2.53, -0.03, 0], [0.03, 2.53, 0], [0, 0, 2.75]]}, {"site": "Ge", "mean": 4.67, "tensor": [[4.54, -0.57, 0], [0.57, 4.54, 0], [0, 0, 4.94]]}, {"site": "S", "mean": 3.91, "tensor": [[3.69, 0.4, -0.15], [-0.15, 4.21, 0.66], [-0.38, 0.27, 3.84]]}, {"site": "O1", "mean": -1.38, "tensor": [[-1.42, 0.34, 0.52], [0.38, -1.16, -0.41], [0.49, -0.37, -1.57]]}, {"site": "O2", "mean": -1.79, "tensor": [[-1.37, 0.66, 0.46], [0.91, -2.48, -0.95], [0.69, -1.05, -1.51]]}, {"site": "O3", "mean": -1.45, "tensor": [[-0.98, -0.29, -0.21], [-0.25, -2.22, -0.57], [-0.25, -0.71, -1.15]]}, {"site": "O4", "mean": -1.72, "tensor": [[-1.32, -0.45, -0.6], [-0.57, -1.66, -0.98], [-0.73, -0.77, -2.18]]}], "infrared_active_frequencies_cm-1": [62, 89, 104, 122, 132, 135, 148, 152, 176, 186, 193, 198, 205, 220, 228, 233, 262, 268, 287, 336, 394, 401, 409, 427, 446, 476, 481, 483, 562, 570, 573, 596, 613, 615, 657, 665, 673, 883, 947, 952, 1033, 1036, 1083, 1160, 1176, 1230, 1258, 1265, 1273], "permittivity_that_each_adds": [0.0, 0.01, 0.06, 0.08, 0.0, 0.3, 0.04, 0.0, 0.12, 0.03, 0.08, 0.36, 0.56, 0.28, 0.6, 0.2, 0.23, 0.02, 0.05, 0.0, 0.19, 0.02, 0.2, 0.0, 0.01, 0.0, 0.0, 0.0, 0.02, 0.06, 0.01, 0.0, 0.0, 0.0, 0.01, 0.01, 0.04, 0.0, 0.13, 0.18, 0.12, 0.0, 0.01, 0.04, 0.08, 0.02, 0.0, 0.05, 0.04], "other_optical_frequencies_cm-1": [105, 153, 189, 206, 235, 272, 287, 369, 441, 493, 583, 618, 673, 1015, 1162, 1191, 1352], "highest_polar_longitudinal_frequency_cm-1": 1316}, "ground_state": {"method": "r²SCAN", "program": "dft", "energy_above_hull_meV_per_atom": 3, "magnetic_order": "none"}, "notes_on_the_results": {"notes": ["Of the 4.27 that the ions add to the mean permittivity, 0.60 comes from the vibration at 228 cm⁻¹ (kinetic energy 69% O and 26% Ge), 0.56 from that at 205 cm⁻¹ (56% O, 25% Zn and 10% S) and 0.36 from that at 198 cm⁻¹ (69% O, 13% Zn and 11% S). The lowest vibration that adds 0.1 or more is at 135 cm⁻¹ (67% O, 17% Zn and 15% S), and adds 0.30. The polar vibrations' mean frequency, weighted by what each adds and taken over inverse squares, is 227 cm⁻¹. That leaves out those under 122 cm⁻¹, which together add only 0.07.", "The lowest optical vibration's kinetic energy is 81% O and 18% S, and the highest one's 57% O and 43% S.", "The remaining notes are on the crystal's structure and ground state.", "The crystal's relaxation moved far from the starting structure."]}, "run_times": {"this_property": ["r²SCAN DFPT Γ-point phonons, permittivity and Born charges with their ground state (34 atoms, 25 k-points, further k-points of its own for the field's response): 3.8 min on 16 vCPUs (Intel Xeon)."]}}